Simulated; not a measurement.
{"formula": "Sr2Sb2O2Se3", "space_group": "C2/m", "property": "point defect", "of": {"defect": "Li on Sr's site"}, "method": {"name": "HSE06 supercell at one k-point, with the atoms held where r²SCAN left them after a search in PBEsol, and corrected for its size", "program": "VASP 6.6.1, with our DFT code for the band gap and the permittivities, and pydefect 0.10.1 for the correction"}, "notes": ["Only the nearest neighbours are listed, so longer bonds may be left out.", "A shallow level's depth isn't the hybrid's own, since the model takes its mass and permittivity from the study in r²SCAN.", "The remaining notes are on the crystal's structure and ground state.", "A measured crystal that otherwise matches it is reported with a distortion to a lower symmetry, which the calculated one lacks."], "caution": "Some of these results are doubtful; see the notes after them.", "structure": {"cell": {"a": 13.394, "b": 4.036, "c": 9.561, "beta": 123.43}, "sites": [["Sr", "4i", 0.1021, 0, 0.3938], ["Sb", "4i", 0.3082, 0, 0.8553], ["O", "4i", 0.3137, 0, 0.6547], ["Se", "2a", 0, 0, 0], ["Se", "4i", 0.3686, 0, 0.2966]], "relaxed_in": "r²SCAN", "starting_structure": "a calculated one from the Alexandria database"}, "values": {"host_band_gap_eV": 1.16, "stable_charges": [0, -1], "transition_levels": [{"charges": "0/-1", "above_valence_band_eV": 0.0, "below_conduction_band_eV": 1.16, "kind": "shallow acceptor"}]}, "ground_state": {"method": "r²SCAN", "program": "our DFT code", "energy_above_hull_meV_per_atom": 0, "magnetic_order": "none"}, "notes_on_the_results": {"notes": ["By its imaginary polar vibration the perfect crystal would distort at 0 K, and these numbers are for the undistorted form.", "Charges from +1 to −1 were calculated, in a supercell of 54 atoms whose images lie 10.1 Å apart. There, at one mean-value k-point, away from Γ, VASP relaxed nine defect structures with PBEsol, and then, with r²SCAN, the best at each charge that the defect held. A relaxation stops, often at its first step in the second functional, once it is predicted to gain under 4 meV more in the first or 8 meV in the second, and that gain is counted. One that runs out of steps may have up to 50 meV left. The size correction (after Kumagai and Oba) uses a static permittivity taken as 9 to over 200 by axis. In our DFT code's perturbation theory with r²SCAN a polar vibration is imaginary, at 20i cm⁻¹, so the crystal has no static permittivity of its own, and that vibration is taken as real and very soft.", "VASP then ran HSE06 on two of the defect's structures and on the perfect cell, with the atoms held. Those are the states that were stable in r²SCAN or might become so, and the hybrid hasn't tested any other charge. The valence-band top is the perfect cell's highest level, moved by r²SCAN's step from its k-point to the true top, and the gap of 1.2 eV is HSE06's by our DFT code. These values leave out spin–orbit coupling, which narrows the ground state's gap by 0.06 eV.", "As the Fermi level rises through the gap, the defect's charge goes from 0 to −1. (0/−1) is shallow: no deeper state of its hole was found, and a hydrogen-like model with a calculated band mass of 0.37 free-electron masses binds it by under 0.01 eV. No positive state was found to be stable in the gap.", "Counting from the valence-band top, the study from r²SCAN's energies, in the same gap, has (0/−1) shallow, under 0.01 eV from the valence-band top by a hydrogen-like model.", "At a charge of −1, it has 3 O at 2.00 to 2.04 Å and 1 Se at 3.26 Å, where Sr had 3 O at 2.48 to 2.54 Å and 5 Se at 3.22 to 3.42 Å (of which 4 Se are now 3.88 to 4.24 Å away), and lies 0.9 Å off the site.", "In HSE06 some of the charge is in a band at a charge of 0, so that state is left out.", "These further numbers aren't settled. A state at a charge of 0 isn't counted, since some of the charge is in a band. If it is counted, then by HSE06's own states, at 0 and −1, (0/−1) lies 0.18 eV inside the valence band. The energy of so spread a hole depends on the cell. At its one k-point, the perfect crystal's highest filled level lies 0.34 eV below the valence-band top, and the hole gains up to 0.10 eV by exchange with itself.", "The remaining notes are on the crystal's structure and ground state.", "Without spin–orbit coupling, a narrow gap in r²SCAN of a compound of Sb, Te, Hg or Tl can be too wide as well as too narrow."], "on_the_method": {"known_error": "Only two deep acceptors' levels were checked, which were 0.06 and 0.13 eV deeper than measured."}}, "run_times": {"this_property": ["Our DFT code, r²SCAN single point (9 atoms, 48 k-points): 8 s on 4 vCPUs (Intel Xeon).", "Our DFT code, HSE06 single point with band energies (9 atoms, 81 k-points, bands at 6 k-points): 87 s on 16 vCPUs (AMD EPYC).", "Our DFT code, r²SCAN single point with band energies (9 atoms, 108 k-points, bands at 4 k-points): 9 s on 4 vCPUs (AMD EPYC).", "Our DFT code, r²SCAN DFPT Γ-point phonons, permittivity and Born charges with their ground state (9 atoms, 108 k-points, 375-point k-mesh for the density and further k-points of its own for the field's response): 7.3 min on 16 vCPUs (Intel Xeon).", "Our DFT code, r²SCAN DFPT Γ-point phonons with their ground state (9 atoms, 432 k-points): 4.2 min on 16 vCPUs (Intel Xeon).", "pydefect, finite-size charge corrections, 9 runs: 2 to 5 s each on 4 vCPUs, summing to 33 s.", "Its runs, timed or not, include those on the perfect crystal, and the semilocal search for the defect's structures."]}}